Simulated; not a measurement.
{"formula": "Ba2Zn2As2O", "space_group": "C2/m", "property": "electronic permittivity and Born charges", "method": {"name": "HSE06 perturbation theory, with the ions held, on the structure from r²SCAN", "program": "dft", "known_error": "In our tests of HSE06 on 19 crystals without moments, the electronic permittivity was typically 2% from the measured one, and at worst 35% too low."}, "notes": ["The indices and the reflectance, at normal incidence, hold well below the gap and above the vibrations, and the polarisability is by Clausius and Mossotti's relation. A single permittivity is a mean over directions, and the single index and the reflectance follow from the mean electronic permittivity. The principal indices are listed lowest first, and the birefringence is their spread.", "Tensors have x along a and y in the plane of a and b, and a Born tensor is that of the atom at its site's listed position, with a row for each direction of the field.", "The structure's stability wasn't tested in HSE06.", "The remaining notes are on the crystal's structure and ground state.", "The gap of an oxide of Zn, Cd, In or tetravalent Sn in r²SCAN is often half the real one."], "caution": "Some of these results are doubtful; see the notes after them.", "structure": {"cell": {"a": 12.228, "b": 4.127, "c": 7.495, "beta": 122.56}, "sites": [["Ba", "4i", 0.4558, 0, 0.7148], ["Zn", "4i", 0.1906, 0, 0.081], ["As", "4i", 0.1907, 0, 0.7293], ["O", "2a", 0, 0, 0]], "relaxed_in": "r²SCAN", "starting_structure": "a calculated one, made by putting other elements into a structure from the Materials Project or the Crystallography Open Database and relaxing it with the learned potential PET-OMat"}, "values": {"electronic_permittivity": 8.0, "refractive_index": 2.83, "principal_refractive_indices": [2.674, 2.816, 2.985], "birefringence": 0.311, "reflectance_below_the_gap": 0.228, "electronic_polarisability_Å3_per_formula_unit": 26.6, "electronic_permittivity_tensor": [[7.21, 0, -0.2], [0, 8.91, 0], [-0.2, 0, 7.87]], "born_charges_e": [{"site": "Ba", "mean": 2.86, "tensor": [[2.99, 0, -0.04], [0, 2.68, 0], [-0.06, 0, 2.92]]}, {"site": "Zn", "mean": 1.87, "tensor": [[1.84, 0, -0.09], [0, 2.27, 0], [-0.22, 0, 1.49]]}, {"site": "As", "mean": -3.02, "tensor": [[-2.46, 0, 0.24], [0, -3.5, 0], [0.32, 0, -3.09]]}, {"site": "O", "mean": -3.42, "tensor": [[-4.74, 0, -0.22], [0, -2.89, 0], [-0.08, 0, -2.63]]}]}, "ground_state": {"method": "r²SCAN", "program": "dft", "energy_above_hull_meV_per_atom": 0, "magnetic_order": "none"}, "notes_on_the_results": {"notes": ["Those differ slightly, which adds to the error of any difference between the runs, and can by itself fail a check.", "The field's first k-mesh was too coarse, so HSE06's response is from a finer one.", "Where the gap without exact exchange is narrow or closed, as it is here, HSE06's electronic permittivity can be far off."]}, "run_times": {"this_property": ["HSE06 single point (7 atoms, 60 k-points): 11 s on 16 vCPUs (AMD EPYC).", "HSE06 DFPT permittivity and Born charges with their ground state (7 atoms, 60 k-points): 13 min on 16 vCPUs (AMD EPYC).", "r²SCAN DFPT permittivity and Born charges with their ground state (7 atoms, 60 k-points): 40 s on 16 vCPUs (AMD EPYC).", "r²SCAN DFPT permittivity and Born charges with their ground state (7 atoms, 144 k-points, 735-point k-mesh for the density and further k-points of its own for the field's response): 98 s on 16 vCPUs (AMD EPYC).", "HSE06 DFPT permittivity and Born charges with their ground state (7 atoms, 225 k-points, further k-points of its own for the field's response): 2.5 min on 32 vCPUs (AMD EPYC).", "Together these used 5.5 vCPU-hours."]}}